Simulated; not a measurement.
{"formula": "CsAlSiO4", "space_group": "Pna2_1", "property": "electric field gradients and quadrupole couplings", "method": {"name": "r²SCAN", "program": "dft", "known_error": "In our tests on 74 crystals, 83 quadrupole couplings of various elements lay typically 10% from the measured ones, and within 25% four times in five, though small ones can be far off."}, "notes": ["The gradients are for atoms at rest. Vzz is the tensor's principal value of largest size. A coupling is the size of eQVzz/h, for the isotope's tabulated quadrupole moment Q (Stone, IAEA, INDC(NDS)-0833, 2021). A site's number counts its element's sites in the structure's order.", "The remaining notes are on the crystal's structure and ground state.", "The gap in r²SCAN is typically 20 to 30% too narrow, by our tests."], "caution": "Some of these results are doubtful; see the notes after them.", "values": {"sites": {"Cs": {"Vzz_1e21_V_per_m2": 3.12, "asymmetry": 0.54, "isotope": "133Cs", "quadrupole_coupling_size_MHz": 0.259, "highest_NQR_line_MHz": 0.054}, "Al": {"Vzz_1e21_V_per_m2": 0.22, "asymmetry": 0.37, "Vzz_axis": "at 12° to its shortest bond (to O)", "isotope": "27Al", "quadrupole_coupling_size_MHz": 0.796, "highest_NQR_line_MHz": 0.233}, "Si": {"Vzz_1e21_V_per_m2": 0.161, "asymmetry": 0.9}, "O1": {"Vzz_1e21_V_per_m2": 6.83, "asymmetry": 0.02, "isotope": "17O", "quadrupole_coupling_size_MHz": 4.22, "highest_NQR_line_MHz": 1.27}, "O2": {"Vzz_1e21_V_per_m2": 5.87, "asymmetry": 0.18, "isotope": "17O", "quadrupole_coupling_size_MHz": 3.63, "highest_NQR_line_MHz": 1.08}, "O3": {"Vzz_1e21_V_per_m2": 6.61, "asymmetry": 0.1, "isotope": "17O", "quadrupole_coupling_size_MHz": 4.09, "highest_NQR_line_MHz": 1.22}, "O4": {"Vzz_1e21_V_per_m2": 5.86, "asymmetry": 0.17, "isotope": "17O", "quadrupole_coupling_size_MHz": 3.63, "highest_NQR_line_MHz": 1.08}}}, "structure": {"cell": {"a": 8.938, "b": 9.445, "c": 5.435}, "sites": [["Cs", "4a", 0.0007, 0.2017, 0], ["Al", "4a", 0.1833, 0.5842, -0.0087], ["Si", "4a", 0.19, 0.4154, 0.491], ["O", "4a", 0.0099, 0.4116, 0.4908], ["O", "4a", 0.2483, 1.0132, 0.7661], ["O", "4a", 0.2474, 0.7563, 0.9552], ["O", "4a", 0.2481, 0.9808, 0.2486]], "relaxed_in": "r²SCAN", "starting_structure": "a measured one from the Crystallography Open Database"}, "ground_state": {"method": "r²SCAN", "program": "dft", "energy_above_hull_meV_per_atom": 0, "magnetic_order": "none"}, "notes_on_the_results": {"notes": ["By Löwdin's projections, Al's p orbital along the axis of Vzz holds 0.39 electrons, and the two across it 0.41 each on average. These counts move charge from anions to cations, so they compare only between sites with like neighbours, and to about 0.03 electron. In our tests an imbalance of under 0.2 electron followed the gradient poorly.", "Where the asymmetry is near 1, Vzz's sign and axis say little."]}, "run_times": {"this_property": ["r²SCAN single point with electric field gradients (28 atoms, 90 k-points): 11 s on 16 vCPUs (AMD EPYC).", "r²SCAN single point (28 atoms, 90 k-points): 20 s on 16 vCPUs (AMD EPYC).", "Together these used 8.3 vCPU-minutes."]}}